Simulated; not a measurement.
{"formula": "Fe2IrO6", "space_group": "Pnnm", "property": "band gap", "method": {"name": "HSE06, without phonons or spin–orbit coupling", "program": "dft", "known_error": "In our tests on 44 magnetic insulators of 3d metals, HSE06 missed the measured gap, mostly an edge of absorption, by 0.7 eV on average, and was usually too wide."}, "notes": ["Whether the gap is direct is judged in the zone of the magnetic cell, which is twice as large as the crystal's primitive cell and folds its bands.", "Spin–orbit coupling, which is left out, may change this gap.", "An atomic sphere holds only a third to three quarters of a 4d or 5d ion's spin.", "The remaining notes are on the crystal's structure and ground state.", "The magnetic orders were compared without spin–orbit coupling, which is strong on Ir, and can change which is lowest.", "r²SCAN+U can choose the wrong magnetic order, or give one to a crystal that really has none."], "caution": "Some of these results are doubtful; see the notes after them.", "values": {"band_gap_eV": 1.56, "gap_type": "indirect", "least_direct_gap_eV": 1.59, "band_gap_with_spin_orbit_eV": null, "sizes_of_the_largest_moments_within_atomic_spheres_μB": {"Fe": 3.92, "Ir": 1.09, "O": 0.29}}, "structure": {"cell": {"a": 4.64, "b": 5.147, "c": 8.405}, "sites": [["Fe", "4e", 0, 0, 0.1925], ["Ir", "2c", 0, 0.5, 0], ["O", "4g", 0.1984, 0.1749, 0], ["O", "8h", 0.2302, 0.6612, 0.1643]], "relaxed_in": "r²SCAN+U (U = 2.5 eV on Fe)", "starting_structure": "a calculated one from the Alexandria database"}, "ground_state": {"method": "r²SCAN+U", "program": "dft", "energy_above_hull_meV_per_atom": 79, "band_gap_eV": 0.55, "band_gap_with_spin_orbit_eV": 0.47, "magnetic_order": "antiferromagnetic"}, "notes_on_the_results": {"notes": ["HSE06 can hold up moments and open a false gap in a compound of a 4d or 5d metal that is really a metal, as many ruthenates and molybdates are.", "HSE06 with spin–orbit coupling isn't set up here for magnets. The change that the coupling makes in r²SCAN+U would leave a gap of 1.49 eV, but what it does to this partly filled shell there needn't hold in HSE06.", "The remaining notes are on the crystal's structure and ground state.", "Another structure of this formula, one built by analogy with a form of Co₂IrO₆, in space group P4_2/mnm, lies 54 meV per atom below the crystal.", "In its magnetic order, a distortion shifts atoms by up to 0.05 Å, which is averaged out in the structure that is given."]}, "run_times": {"this_property": ["HSE06 single point with band energies (36 atoms, 30 k-points, bands at 8 k-points, spin-polarised): 1.9 min on 32 vCPUs (Intel Xeon)."]}}